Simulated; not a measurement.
{"formula": "Sc3Pd7Si4", "space_group": "C2/m", "property": "orbital make-up of the electronic states", "method": {"name": "r²SCAN, with Löwdin's projections of the states", "program": "our DFT code", "known_error": "In our tests on 61 crystals, our DFT code and VASP agreed within 0.05 eV on a centre and 1 point on a share nine times in ten, but another choice of orbitals often changes a share by 10 to 60% of itself, and typically moves a centre by 0.1 eV, or by 0.3 for an early metal's d and 0.7 for a metal's p."}, "notes": ["Our DFT code projects the states on free atoms' orbitals, made orthogonal by Löwdin's method, and our own script averages over energy, so counts and shares are approximate.", "A shell's centre is the mean energy of the middle 80% of its filled states, over all its element's atoms, and its marks are the means around their 10% and 90% points. Its count includes its share of the bonds, so a formally empty shell has one too.", "Energies are from the Fermi level, and states are counted down to −12 eV, or −17 for Sc 3d and Si 3p. A shell may have gaps between its marks, so its centre is a mean and needn't be a level. Weight in a distant band can pull a mark far out, and the centre too.", "Densities of states are of both spins, and are converged to about 5%, except beside narrow peaks and in dips. Those at the Fermi level are averaged over about 0.1 eV, so beside a steep edge they take in its tail.", "The rest of the states lies in shells that aren't named, such as most elements' outer s, or in no orbital, as between the atoms. Most metals' empty p shells aren't projected on, so their neighbours' counts and shares take in part of that weight.", "The d shell of Sc is wide enough to take in part of the neighbours' states, so its weight in the filled states and at the Fermi level can be too high."], "structure": {"cell": {"a": 15.022, "b": 3.91, "c": 9.134, "beta": 124.41}, "sites": [["Sc", "2a", 0, 0, 0], ["Sc", "4i", 0.3258, 0, 0.3285], ["Pd", "2c", 0, 0, 0.5], ["Pd", "4i", 0.1699, 0, 0.4242], ["Pd", "4i", 0.3063, 0, 0.9649], ["Pd", "4i", 0.4909, 0, 0.7227], ["Si", "4i", 0.1102, 0, 0.8261], ["Si", "4i", 0.3336, 0, 0.7337]], "relaxed_in": "r²SCAN", "starting_structure": "a calculated one from the Alexandria database"}, "values": {"filled_shells": {"Sc 3d": {"electrons_per_atom": 1.8, "centre_eV": -2.31, "lower_mark_eV": -6.3, "upper_mark_eV": -0.2}, "Pd 4d": {"electrons_per_atom": 9.3, "centre_eV": -3.92, "lower_mark_eV": -5.7, "upper_mark_eV": -2.1}, "Si 3p": {"electrons_per_atom": 3.0, "centre_eV": -3.74, "lower_mark_eV": -6.1, "upper_mark_eV": -0.5}}, "states_at_the_fermi_level_per_eV_per_atom": 0.47, "mean_states_per_eV_per_atom_in_ranges_from_the_fermi_level": {"−1.5 to 0 eV": 0.44, "−0.3 to 0 eV": 0.49, "0 to 0.3 eV": 0.5, "0 to 1.5 eV": 0.48}, "shares_at_the_fermi_level_percent": {"Sc 3d": 33, "Si 3p": 29, "Pd 4d": 26, "the rest": 11}, "states_at_the_fermi_level_per_eV_per_atom_of_its_element": {"Sc 3d": 0.73, "Pd 4d": 0.25, "Si 3p": 0.48}}, "ground_state": {"method": "r²SCAN", "program": "our DFT code", "energy_above_hull_meV_per_atom": 17, "magnetic_order": "none"}, "notes_on_the_results": {"notes": ["Within 1.5 eV of the Fermi level the density of states, per eV and atom and averaged over about 0.1 eV, is highest (0.61) at +0.50 eV. Within 1.5 eV of the Fermi level it is lowest (0.28) at −1.15 eV."]}, "run_times": {"this_property": ["Our DFT code, r²SCAN single point with density of states (14 atoms, 10×10×10 k-mesh, 18×18×18 k-mesh for the density of states): 11 min on 16 vCPUs (AMD EPYC)."]}}